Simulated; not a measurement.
{"formula": "ThZr2F12", "space_group": "C2/m", "property": "refractive index and optical absorption", "method": {"name": "r²SCAN by independent particles, moved to HSE06's gap, without excitons, local fields, phonons or spin–orbit coupling", "program": "dft", "known_error": "In our tests on 54 crystals with direct gaps over 1.2 eV, it missed the refractive index measured below the gap by 3% on average, while Abbe numbers were about a quarter too high, and absorption near the edge was often only half the measured."}, "notes": ["The onsets rest on HSE06's gap, which is too narrow in such halides, and leave out excitons, which lower a real edge and so take back part of that error. In our tests on five, that gap lay from 1.5 eV under the measured edge of absorption to 0.3 above it.", "The remaining notes are on the crystal's structure and ground state.", "The gap of a halide in r²SCAN is typically 25 to 35% too narrow, by our tests."], "values": {"refractive_index_at_long_wavelengths": 1.56, "electronic_permittivity": 2.44, "refractive_index_at_589_nm": 1.57, "refractive_index_at_589_nm_by_polarisation": {"along a": 1.57, "along b": 1.58, "perpendicular to the ab plane": 1.58}, "birefringence_at_long_wavelengths": 0.011, "birefringence_at_589_nm": 0.011, "abbe_number": 78, "onset_of_direct_absorption_at_1_per_μm_eV": 8.39, "onset_above_band_gap_eV": 0.29, "onset_of_direct_absorption_at_10_per_μm_eV": 8.69, "direct_absorption_at_589_nm_per_μm": 0, "efficiency_of_an_ideal_solar_cell_0.5_μm_thick_by_direct_absorption_percent": 0.0}, "structure": {"cell": {"a": 12.583, "b": 10.548, "c": 7.878, "beta": 127.99}, "sites": [["Th", "4g", 0, 0.2216, 0], ["Zr", "4i", 0.189, 0, 0.5706], ["Zr", "4i", 0.3514, 0, 0.2266], ["F", "2a", 0, 0, 0], ["F", "2c", 0, 0, 0.5], ["F", "4h", 0, 0.3882, 0.5], ["F", "4i", 0.2226, 0, 0.8606], ["F", "4i", 0.2881, 0, 0.4286], ["F", "8j", 0.0668, 0.3734, 0.8659], ["F", "8j", 0.08, 0.139, 0.3365], ["F", "8j", 0.1834, 0.3515, 0.2802], ["F", "8j", 0.212, 0.1441, 0.1123]], "relaxed_in": "r²SCAN", "starting_structure": "a measured one from the Crystallography Open Database"}, "ground_state": {"method": "r²SCAN", "program": "dft", "energy_above_hull_meV_per_atom": 1, "magnetic_order": "none"}, "notes_on_the_results": {"notes": ["Every transition is moved up by 1.63 eV, which makes the least direct gap 8.13 eV, as in HSE06. The band gap in HSE06 is 8.09 eV, and without phonons nothing is absorbed between the two.", "The transition across r²SCAN's least direct gap, at Γ, is forbidden or nearly so: its Kane energy 2|p|²/m is under 0.01 eV. The first transition at that point whose mean Kane energy is 1 eV or more lies 1.45 eV higher.", "The polarisations' onsets lie close together: their spread, from where one reaches 1 per μm to where all do, is 0.07 eV.", "Up to 15 eV, the mean ε₂, smoothed by 0.1 eV, has a peak of 3.2 at 12.9 eV."]}, "run_times": {"this_property": ["HSE06 single point with band energies (30 atoms, 16 k-points, bands at 3 k-points): 32 s on 16 vCPUs (AMD EPYC).", "r²SCAN single point with independent-particle optics, 2 runs (30 atoms, 45 k-points): 18 s (1 k-point for the optics, 111 empty bands) and 3.6 min (145 empty bands, k·p interpolation between the k-points) on 16 vCPUs (AMD EPYC).", "Together these used 72 vCPU-minutes."]}}